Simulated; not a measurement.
{"formula": "KBiO2", "space_group": "C2/c", "property": "dielectric response", "method": {"name": "r²SCAN perturbation theory, at 0 K", "program": "dft", "known_error": "In our tests of r²SCAN on salts of Pb or Bi, without spin–orbit coupling, the static permittivity was typically 17% from the measured one and up to 68% (12 crystals), and no electronic permittivity under 10 was compared with a measurement."}, "notes": ["The indices and the reflectance, at normal incidence, hold well below the gap and above the vibrations, and the polarisability is by Clausius and Mossotti's relation. A single permittivity is a mean over directions, and the single index and the reflectance follow from the mean electronic permittivity. The principal indices are listed lowest first, and the birefringence is their spread.", "Tensors have x along a and y in the plane of a and b, and a Born tensor is that of the atom at its site's listed position, with a row for each direction of the field.", "The listed frequencies are harmonic, at Γ and transverse, with each degenerate set given once. Stability away from Γ wasn't calculated."], "caution": "The crystal's structure or ground state is in some doubt; see the notes after the results.", "values": {"static_permittivity": 12.4, "electronic_permittivity": 3.94, "ionic_permittivity": 8.51, "refractive_index": 1.99, "principal_refractive_indices": [1.869, 1.893, 2.18], "birefringence": 0.311, "reflectance_below_the_gap": 0.109, "electronic_polarisability_Å3_per_formula_unit": 9.04, "static_permittivity_tensor": [[10.9, 0, 7.5], [0, 6.59, 0], [7.5, 0, 19.8]], "electronic_permittivity_tensor": [[3.94, 0, 0.6], [0, 3.58, 0], [0.6, 0, 4.3]], "born_charges_e": [{"site": "K", "mean": 1.24, "tensor": [[1.23, 0, -0.13], [0, 1.22, 0], [-0.12, 0, 1.25]]}, {"site": "Bi", "mean": 3.04, "tensor": [[3.02, 0, 1.31], [0, 2.06, 0], [1.36, 0, 4.04]]}, {"site": "O", "mean": -2.14, "tensor": [[-2.13, 1.11, -0.59], [0.58, -1.64, 0.12], [-0.62, 0.72, -2.65]]}], "infrared_active_frequencies_cm-1": [111, 125, 145, 167, 228, 284, 361, 449, 538], "permittivity_that_each_adds": [0.4, 0.55, 0.92, 0.87, 4.64, 0.18, 0.05, 0.66, 0.22], "other_optical_frequencies_cm-1": [66, 121, 126, 135, 136, 163, 176, 222, 332, 383, 477, 518], "highest_polar_longitudinal_frequency_cm-1": 591}, "structure": {"cell": {"a": 7.855, "b": 7.963, "c": 6.602, "beta": 132.21}, "sites": [["K", "4e", 0, 0.1195, 0.25], ["Bi", "4e", 0, 0.6449, 0.25], ["O", "8f", 0.2167, 0.1854, 0.7768]], "relaxed_in": "r²SCAN", "starting_structure": "a measured one from the Crystallography Open Database"}, "ground_state": {"method": "r²SCAN", "program": "dft", "energy_above_hull_meV_per_atom": 0, "magnetic_order": "none"}, "notes_on_the_results": {"notes": ["Of the 8.51 that the ions add to the mean permittivity, 4.64 comes from the vibration at 228 cm⁻¹ (kinetic energy 89% O), 0.92 from that at 145 cm⁻¹ (79% K and 14% Bi) and 0.87 from that at 167 cm⁻¹ (72% O and 26% K). The lowest vibration that adds 0.1 or more is at 111 cm⁻¹ (62% K, 20% Bi and 18% O), and adds 0.40. The polar vibrations' mean frequency, weighted by what each adds and taken over inverse squares, is 188 cm⁻¹.", "The lowest optical vibration's kinetic energy is 92% Bi, and the highest one's 94% O.", "The structure's symmetry forbids piezoelectricity.", "The remaining notes are on the crystal's structure and ground state.", "Its cell's c ends 11% longer than in the measured structure from which it began, which is beyond the usual error.", "Without spin–orbit coupling, a wide gap in r²SCAN of an oxide of Bi is typically within about 10% of the measured edge of absorption."]}, "run_times": {"this_property": ["r²SCAN DFPT Γ-point phonons, permittivity and Born charges with their ground state (8 atoms, 100 k-points, further k-points of its own for the field's response): 76 s on 4 vCPUs (Intel Xeon Platinum 8259CL)."]}}